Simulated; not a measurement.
{"formula": "Ge(SeO3)2", "space_group": "Pa-3", "property": "Bader charges", "method": {"name": "r²SCAN, with Bader's analysis of the density", "program": "our DFT code", "known_error": "In our tests on over 100 crystals, our DFT code's and VASP's mean charges of an element differed by 0.01 e in the median, and by about 0.3 e at most, in perchlorates, where our DFT code's match a calculation with all the electrons."}, "notes": ["A Bader charge is not an oxidation state: in a salt it's usually smaller, and in an alloy it also counts how the atoms share the space.", "Our own script averages the atoms' charges, and gives any maximum of the density on a bond between two like atoms of a non-metal or metalloid to those atoms.", "The remaining notes are on the crystal's structure and ground state.", "The gap in r²SCAN is typically 20 to 30% too narrow, by our tests."], "caution": "The crystal's structure or ground state is in some doubt; see the notes after the results.", "values": {"mean_charges_e": {"Ge": 2.6, "Se": 2.14, "O": -1.15}, "mean_basin_volumes_Å3": {"Ge": 5.9, "Se": 15.0, "O": 13.8}}, "structure": {"cell": {"a": 7.799}, "sites": [["Ge", "4a", 0, 0, 0], ["Se", "8c", 0.3297, 0.3297, 0.3297], ["O", "24d", 0.0279, 0.7384, 0.4699]], "relaxed_in": "r²SCAN", "starting_structure": "a calculated one from the Materials Project"}, "ground_state": {"method": "r²SCAN", "program": "our DFT code", "energy_above_hull_meV_per_atom": 5, "magnetic_order": "none"}, "notes_on_the_results": {"notes": ["The remaining notes are on the crystal's structure and ground state.", "The crystal lies 5 meV per atom above another structure of this formula, one from the Materials Project in space group P2_1/c."]}, "run_times": {"this_property": ["Our DFT code, r²SCAN single point with Bader charges (36 atoms, 5×5×5 k-mesh): 18 s on 16 vCPUs (AMD EPYC)."]}}